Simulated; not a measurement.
{"formula": "In4(P2S6)3", "space_group": "P2_1/c", "property": "relaxed structure and ground state", "method": {"name": "revPBE+D3", "program": "dft", "in_general": "The crystal is relaxed with density functional theory in a plane-wave PAW code, using revPBE+D3, with spin. That is revPBE, a GGA functional, with the D3(BJ) correction for dispersion forces. DFT starts from a learned potential's guess (PET-MAD or PET-OMat) where that lies near the starting structure, and from the starting structure too where the guess goes far. A few collinear magnetic orders are tried wherever a moment survives, and the relaxation keeps the starting symmetry unless such an order lowers it. All this is at 0 K, for perfectly ordered crystals, without zero-point energy, spin–orbit coupling or a Hubbard U."}, "notes": ["Its formula, as written here, counts as 2 formula units."], "values": {"volume_Å3_per_atom": 21.21, "density_g_per_cm3": 3.42, "formation_energy_eV_per_atom": -0.411, "band_gap_eV": 1.67, "least_direct_gap_eV": 1.76, "magnetic_order": "none"}, "structure": {"cell": {"a": 6.605, "b": 10.459, "c": 18.051, "beta": 107.76}, "sites": [["In", "4e", 0.0012, 0.1496, 0.3236], ["In", "4e", 0.001, 0.1796, 0.0121], ["P", "4e", 0.1758, 0.0106, 0.8536], ["P", "4e", 0.1783, 0.514, 0.6865], ["P", "4e", 0.1775, 0.0028, 0.5168], ["S", "4e", 0.2582, 0.5077, 0.5837], ["S", "4e", 0.2553, 0.5148, 0.9178], ["S", "4e", 0.2595, 0.1757, 0.9187], ["S", "4e", 0.2579, 0.0256, 0.7552], ["S", "4e", 0.2639, 0.6597, 0.084], ["S", "4e", 0.2695, 0.655, 0.4119], ["S", "4e", 0.2667, 0.6739, 0.7501], ["S", "4e", 0.2694, 0.1522, 0.2436], ["S", "4e", 0.2716, 0.1555, 0.5881]], "relaxed_in": "revPBE+D3", "starting_structure": "a measured one from the Crystallography Open Database", "before_relaxation": {"space_group": "P2_1/c", "cell": {"a": 6.842, "b": 10.528, "c": 18.266, "beta": 107.67}, "sites": [["In", "4e", 0.0017, 0.1505, 0.3237], ["In", "4e", 0.0024, 0.1801, 0.012], ["P", "4e", 0.1702, 0.008, 0.8538], ["P", "4e", 0.1697, 0.5129, 0.6851], ["P", "4e", 0.1706, 0.0023, 0.5161], ["S", "4e", 0.2454, 0.5045, 0.5837], ["S", "4e", 0.2462, 0.5104, 0.918], ["S", "4e", 0.2476, 0.1735, 0.9162], ["S", "4e", 0.2523, 0.0173, 0.7567], ["S", "4e", 0.2518, 0.6574, 0.0814], ["S", "4e", 0.259, 0.6532, 0.4138], ["S", "4e", 0.2588, 0.674, 0.7457], ["S", "4e", 0.261, 0.149, 0.2445], ["S", "4e", 0.2622, 0.155, 0.5847]]}}, "measured": ["Measured at an unlisted temperature: a = 6.842 Å, b = 10.528 Å, c = 18.266 Å and β = 107.67° (Diehl and Carpentier, Acta Crystallographica B 34, 1097, 1978; COD 2106499). The relaxed volume is 5.3% smaller. In the measured cell, the relaxed fractional coordinates put every atom within 0.11 Å of its measured place."], "notes_on_the_results": {"notes": ["Relaxed In₄(P₂S₆)₃ (its formula unit is taken as In₂P₃S₉): space group P2_1/c, 56 atoms in the primitive cell, 21.21 Å³ per atom, 3.42 g/cm³", "Neighbours: In1 and In2 have 6 S at 2.56 to 2.76 Å [InS₆ octahedron, angles 80 to 105°]. P1, P2 and P3 have 3 S at 2.01 to 2.08 Å and 1 P at 2.23 to 2.24 Å. S1, S3 and S5 have 1 P at 2.06 to 2.08 Å and 2 In at 2.65 to 2.76 Å. S2, S4, S6, S7, S8 and S9 have 1 P at 2.01 to 2.03 Å and 1 In at 2.56 to 2.63 Å (P–S–In 97 to 105°). The shortest In–In distance is 3.78 Å.", "The strongest bonds, judged by their lengths, form layers, and the shortest contact between those is S–S at 3.48 Å.", "Formation energy: −0.411 eV per atom, from fcc In (space group Fm-3m, not its usual form), black P (space group Cmce; measured enthalpies usually start from red P or else from white P, which lies higher) and orthorhombic S₈ (space group Fddd).", "Magnetism: no moments survive from a start with parallel spins.", "Band gap (revPBE+D3): 1.67 eV, indirect, from a point near k = (0.42, 0, 0.01) to Γ. The least direct gap is 1.76 eV, at Γ. Here k is in the reciprocal axes of the conventional cell."]}, "run_times": {"this_calculation": ["The learned potential PET-MAD, first guess at the structure, which DFT may not use (56 atoms): 12 s on 4 vCPUs (Intel Xeon).", "revPBE+D3 single point (56 atoms, 12 k-points, spin-polarised): 25 s on 16 vCPUs (Intel Xeon).", "revPBE+D3 relaxation, 3 runs (56 atoms): from 11 s (12 k-points, 2 steps) to 43 s (12 k-points, 10 steps) on 16 vCPUs, summing to 73 s.", "revPBE+D3 single point with band energies, 3 runs (56 atoms, 12 k-points): from 13 s (bands at 10 k-points) to 30 s (bands at 35 k-points) on 16 vCPUs, summing to 64 s.", "s-dftd3, D3 dispersion energies at several volumes (56 atoms): 1 s on 4 vCPUs (Intel Xeon).", "Together these used 44 vCPU-minutes."]}}